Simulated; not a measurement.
{"formula": "CsCdInTe3", "space_group": "C2/c", "property": "orbital make-up of the electronic states", "method": {"name": "r²SCAN+rVV10, with Löwdin's projections of the states", "program": "our DFT code", "known_error": "In our tests on 61 crystals, our DFT code and VASP agreed within 0.05 eV on a centre and 1 point on a share nine times in ten, but another choice of orbitals often changes a share by 10 to 60% of itself, and typically moves a centre by 0.1 eV, or by 0.3 for an early metal's d and 0.7 for a metal's p."}, "notes": ["Our DFT code projects the states on free atoms' orbitals, made orthogonal by Löwdin's method, and our own script averages over energy, so counts and shares are approximate.", "A shell's centre is the mean energy of the middle 80% of its filled states, over all its element's atoms, and its marks are the means around their 10% and 90% points. Its count includes its share of the bonds, so a formally empty shell has one too.", "In our tests against measurement (in arXiv:1505.05245 and arXiv:2007.11150), r²SCAN put the d states of Zn and Cd 1.6 to 3.2 eV too high.", "Energies are from the valence-band top, and states are counted down to −17 eV. A shell may have gaps between its marks, so its centre is a mean and needn't be a level. Weight in a distant band can pull a mark far out, and the centre too.", "The shares of the highest filled and the lowest empty state are means over any states that are degenerate with them. Those within 0.3 eV can differ, since a flatter band nearby can outweigh that state.", "The rest of the states lies in shells that aren't named, such as most elements' outer s, or in no orbital, as between the atoms. Most metals' empty p shells aren't projected on, so their neighbours' counts and shares take in part of that weight.", "The empty d shell of Cs isn't projected on, so the other atoms' shares take in part of that weight.", "These states are calculated without spin–orbit coupling, which would split Cs 5p, In 5p and Te 5p.", "The remaining notes are on the crystal's structure and ground state.", "The gap in r²SCAN+rVV10 is typically 20 to 30% too narrow, by our tests.", "With spin–orbit coupling a gap in r²SCAN+rVV10 is usually too narrow, so it needn't be nearer the real one than the gap without."], "caution": "The crystal's structure or ground state is in some doubt; see the notes after the results.", "structure": {"cell": {"a": 12.591, "b": 12.591, "c": 24.51, "beta": 97.37}, "sites": [["Cs", "8f", 0.0814, 0.312, 0.0769], ["Cs", "8f", 0.1679, 0.0628, 0.4232], ["Cd", "4e", 0, 0.4394, 0.25], ["Cd", "4e", 0, 0.9353, 0.25], ["Cd", "8f", 0.2479, 0.3126, 0.75], ["In", "8f", 0.0321, 0.3127, 0.8785], ["In", "8f", 0.2181, 0.0626, 0.6218], ["Te", "8f", 0.0753, 0.1877, 0.5509], ["Te", "8f", 0.097, 0.0727, 0.1792], ["Te", "8f", 0.1179, 0.4482, 0.6791], ["Te", "8f", 0.1324, 0.3021, 0.3208], ["Te", "8f", 0.1532, 0.1771, 0.8209], ["Te", "8f", 0.1746, 0.4376, 0.9492]], "relaxed_in": "r²SCAN+rVV10", "starting_structure": "a measured one from the Crystallography Open Database"}, "values": {"filled_shells": {"Cs 5p": {"electrons_per_atom": 6.0, "centre_eV": -8.37, "lower_mark_eV": -8.6, "upper_mark_eV": -8.2}, "Cd 4d": {"electrons_per_atom": 10.0, "centre_eV": -8.07, "lower_mark_eV": -8.4, "upper_mark_eV": -7.8}, "In 5s": {"electrons_per_atom": 1.1, "centre_eV": -5.6, "lower_mark_eV": -10.8, "upper_mark_eV": -3.9}, "In 5p": {"electrons_per_atom": 1.8, "centre_eV": null, "lower_mark_eV": null, "upper_mark_eV": -1.3}, "Te 5s": {"electrons_per_atom": 1.8, "centre_eV": -10.3, "lower_mark_eV": -10.9, "upper_mark_eV": -7.1}, "Te 5p": {"electrons_per_atom": 4.8, "centre_eV": -1.53, "lower_mark_eV": -4.0, "upper_mark_eV": -0.4}}, "shares_within_0.3_eV_of_the_valence_band_top_percent": {"Te 5p": 95, "Cd 4d": 1, "In 5p": 1, "the rest": 3}, "shares_within_0.3_eV_of_the_conduction_band_bottom_percent": {"Te 5p": 36, "In 5s": 33, "Te 5s": 12, "In 5p": 2, "the rest": 17}, "shares_of_the_highest_filled_state_percent": {"Te 5p": 96, "Cd 4d": 1, "the rest": 2}, "shares_of_the_lowest_empty_state_percent": {"In 5s": 30, "Te 5p": 28, "Te 5s": 17, "In 5p": 1, "the rest": 24}}, "ground_state": {"method": "r²SCAN+rVV10", "program": "our DFT code", "energy_above_hull_meV_per_atom": 0, "magnetic_order": "none"}, "notes_on_the_results": {"notes": ["Part of In 5p lies far down, among the s bands, which pull its lower mark down to −10.4 eV, and can pull its centre too, which comes out at −4.01 eV, so neither is given as a value.", "The highest energy at which Cs 5p holds most of the states is −8.26 eV, with no empty range between that and the next filled states.", "The remaining notes are on the crystal's structure and ground state.", "The ground state's band edges weren't searched for again with spin–orbit coupling, so its gap with that may be too wide."]}, "run_times": {"this_property": ["Our DFT code, r²SCAN+rVV10 single point with density of states (48 atoms, 3×3×3 k-mesh, 147-point k-mesh for the density of states): 16 min on 16 vCPUs (Intel Xeon)."]}}